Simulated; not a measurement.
{"formula": "CaMn2(P2O7)2", "space_group": "P1", "property": "relaxed structure and formation energy", "method": {"name": "r²SCAN+U (U = 1.7 eV on Mn)", "program": "dft", "known_error": "On oxides and halides with a U in our tests, it missed measured formation enthalpies by 0.03 eV per atom and volumes by 1% on average. Its competing phases and elements may have used any of our builds. Put on one zero, their energies agreed within 0.13 meV per atom in nine of ten, but about one magnetic run in fifty ended in another state."}, "notes": ["A learned potential took the relaxation's first steps, and DFT finished it. No distortion of lower symmetry was looked for, except any that an order of spins or orbitals brings, so the crystal may be unstable against one.", "The hull is built from a list of measured and predicted phases of these elements, in the same method. Most of those were relaxed by a learned potential and then loosely by DFT, which in a few left the potential's cell as it was.", "The energies of the metals with a U, and of O₂, F₂ and Cl₂, each have a shift that is fitted to measured formation enthalpies.", "A label such as Mn1 counts that element's sites, in the structure's order.", "The formation energy is relative to fcc Ca, Mn's fitted energy, black P (measured enthalpies usually start from red P or else from white P, which lies higher) and O₂'s fitted energy.", "Its gap is called direct or indirect in the zone of the magnetic cell, which is twice as large as the crystal's primitive cell and folds its bands.", "In our tests on oxides, the gap in r²SCAN with a U missed measured ones by 0.5 eV on average, and was about as often too wide as too narrow.", "r²SCAN+U can choose the wrong magnetic order, or give one to a crystal that really has none."], "caution": "Some of these results are doubtful; see the notes after them.", "values": {"formation_energy_eV_per_atom": -2.46, "energy_above_hull_meV_per_atom": 86, "band_gap_eV": 1.66, "gap_is_direct": true, "least_direct_gap_eV": 1.66, "density_g_per_cm3": 3.1, "volume_Å3_per_atom": 12.69, "magnetic_order": "antiferromagnetic", "kind_of_order_is_decided_in_this_method": true, "net_moment_μB_per_formula_unit": 0.0, "dimensions_of_bonding": 3, "is_polar": true, "nearest_neighbours_Å": {"P–O": 1.45, "Mn–O": 1.85, "Ca–O": 2.18}, "neighbours": {"Ca": "9 O at 2.18 to 2.87 Å [1 more O at 3.00 Å]", "Mn1": "6 O (4 at 1.90 to 1.95 and 2 at 2.28 to 2.30 Å) [MnO₆ octahedron, uneven bonds, angles 80 to 102°]", "Mn2": "6 O at 1.85 to 2.34 Å [MnO₆ octahedron, uneven bonds, angles 78 to 108°]", "P1, P2, P3 and P4": "4 O at 1.45 to 1.62 Å", "O1": "1 P at 1.56 Å and 2 Mn at 1.95 and 2.34 Å", "O2": "1 P at 1.45 Å", "O3, O10 and O11": "1 P at 1.54 to 1.56 Å, 1 Mn at 1.90 to 1.92 Å (P–O–Mn 132 to 168°) and 1 Ca at 2.42 to 2.57 Å", "O4 and O9": "1 P at 1.51 to 1.54 Å and 1 Mn at 1.85 to 1.86 Å (P–O–Mn 131 to 165°)", "O5": "1 P at 1.48 Å and 1 Ca at 2.18 Å", "O6": "1 P at 1.54 Å, 2 Mn at 2.09 and 2.30 Å and 1 Ca at 2.82 Å", "O7": "1 P at 1.52 Å, 1 Mn at 2.28 Å and 2 Ca at 2.43 and 2.66 Å", "O8 and O13": "2 P at 1.57 to 1.62 Å (132 to 140° apart)", "O12 and O14": "1 P at 1.49 to 1.50 Å, 1 Mn at 1.94 to 2.12 Å (P–O–Mn 155 to 171°) and 1 Ca at 2.80 to 2.87 Å"}, "shortest_distances_of_other_pairs_Å": {"Ca–P": 3.01, "Ca–Mn": 3.25, "Mn–Mn": 3.34}, "lowest_mixture_of_other_formulas": [{"formula": "MnPO4", "space_group": "P2_1/c", "share_of_atoms": 0.571, "formation_energy_eV_per_atom": -2.34, "structure_is_by_analogy": true}, {"formula": "CaP2O6", "space_group": "Cc", "share_of_atoms": 0.429, "formation_energy_eV_per_atom": -2.82}], "energy_above_that_mixture_meV_per_atom": 86}, "structure": {"cell": {"a": 5.027, "b": 6.824, "c": 8.61, "alpha": 101.14, "beta": 103.92, "gamma": 105.01}, "sites": [["Ca", "1a", -0.0138, -0.0088, -0.0262], ["Mn", "1a", 0.3555, 0.6401, 0.8815], ["Mn", "1a", 0.9422, 0.1808, 0.607], ["P", "1a", 0.4122, 0.2599, 0.3917], ["P", "1a", 0.5339, 0.1966, 0.8733], ["P", "1a", 0.7941, 0.6548, 0.6303], ["P", "1a", 0.9198, 0.6081, 0.1222], ["O", "1a", 0.023, 0.5441, 0.6818], ["O", "1a", 0.0591, 0.6481, 0.2993], ["O", "1a", 0.1161, 0.683, 0.0162], ["O", "1a", 0.228, 0.2103, 0.5034], ["O", "1a", 0.2544, 0.2142, 0.2125], ["O", "1a", 0.2792, 0.2831, 0.8303], ["O", "1a", 0.4435, 0.9946, 0.9237], ["O", "1a", 0.5803, 0.5116, 0.4573], ["O", "1a", 0.6495, 0.1546, 0.4177], ["O", "1a", 0.6294, 0.6651, 0.7592], ["O", "1a", 0.6786, 0.7111, 0.076], ["O", "1a", 0.6953, 0.1694, 0.7487], ["O", "1a", 0.7646, 0.3567, 0.0387], ["O", "1a", 0.9321, 0.8744, 0.6257]], "relaxed_in": "r²SCAN+U (U = 1.7 eV on Mn)", "before_relaxation": {"source": "a calculated one from the Materials Project", "space_group": "P1", "cell": {"a": 5.065, "b": 6.891, "c": 9.038, "alpha": 101.94, "beta": 103.7, "gamma": 104.6}, "sites": [["Ca", "1a", 0, 0, 0], ["Mn", "1a", 0.3606, 0.6423, 0.8774], ["Mn", "1a", 0.9363, 0.1757, 0.612], ["P", "1a", 0.4099, 0.263, 0.4061], ["P", "1a", 0.53, 0.1921, 0.8689], ["P", "1a", 0.8013, 0.6635, 0.6361], ["P", "1a", 0.9222, 0.6022, 0.112], ["O", "1a", 0.0193, 0.5443, 0.6865], ["O", "1a", 0.0511, 0.6392, 0.2832], ["O", "1a", 0.1249, 0.6828, 0.0163], ["O", "1a", 0.224, 0.2106, 0.511], ["O", "1a", 0.2576, 0.2187, 0.2329], ["O", "1a", 0.2892, 0.2916, 0.8282], ["O", "1a", 0.4259, 0.9981, 0.9232], ["O", "1a", 0.5754, 0.5141, 0.4734], ["O", "1a", 0.6444, 0.1545, 0.4284], ["O", "1a", 0.6495, 0.6974, 0.7655], ["O", "1a", 0.6825, 0.7076, 0.069], ["O", "1a", 0.687, 0.1501, 0.7485], ["O", "1a", 0.7725, 0.3504, 0.0274], ["O", "1a", 0.9437, 0.8704, 0.6149]]}}, "notes_on_the_results": {"notes": ["Through its 9 O, Ca shares faces with 2 Mn, edges with 1 Mn and 4 P, and corners with 2 Ca, 1 Mn and 1 P. Through its 6 O, Mn1 shares a face with 1 Ca, edges with 1 Ca and 1 Mn, and corners with 1 Ca and 6 P. Through its 6 O, Mn2 shares a face with 1 Ca, an edge with 1 Mn, and corners with 6 P. Through its 4 O, each P shares edges with 0 to 2 Ca, and corners with 0 to 1 Ca, 2 to 4 Mn and 1 P (P–O–P 132 to 140°).", "Another structure of this formula, one from the Materials Project in space group P1 too but with its atoms arranged differently, lies 58 meV per atom below the crystal. That structure has a formation energy of −2.518 eV per atom and 12.1 Å³ per atom, and is listed with 21 atoms in its primitive cell. On its own mesh of k-points, that structure's gap is 1.4 eV in r²SCAN+U (a full calculation may find another magnetic order, and a gap that differs by about 1 eV).", "Occupations of the d shells' natural orbitals, out of 1 for each spin, with U = 1.7 eV on Mn: Mn1, majority 1.00 × 2, 0.99, 0.98, 0.44 and minority 0.23, 0.11, 0.10, 0.06, 0.05; Mn2, majority 1.00, 0.99 × 2, 0.98, 0.40 and minority 0.22, 0.12, 0.09, 0.07, 0.06.", "The electrons with a U may settle in several states, and this is the lowest that a search found in this cell."]}, "run_times": {"relaxation_and_ground_state": ["The learned potential PET-OMat, first guess at the structure, which DFT may not use (21 atoms): 15 s on 4 vCPUs (AMD EPYC).", "r²SCAN+U single point, 21 runs (spin-polarised): from 8 s (42 atoms, 12 k-points, light settings) to 93 s (21 atoms, 168 k-points) on 16 vCPUs, summing to 9.3 min.", "r²SCAN+U single point, 5 runs (21 atoms, 24 k-points, spin-polarised, light settings): 28 to 33 s each on 4 vCPUs (Intel Xeon), summing to 2.6 min.", "r²SCAN+U search for the lowest filling of the orbitals (21 atoms, 12 k-points, spin-polarised, light settings): 64 s on 4 vCPUs (Intel Xeon).", "r²SCAN+U search for the lowest filling of the orbitals (42 atoms, 6 k-points, spin-polarised, light settings): 35 s on 16 vCPUs (Intel Xeon).", "r²SCAN+U relaxation (21 atoms, 40 k-points, spin-polarised, 9 steps): 42 s on 16 vCPUs (AMD EPYC).", "r²SCAN+U single point with band energies, 2 runs (42 atoms, 84 k-points, spin-polarised): 90 s (bands at 30 k-points) and 2.0 min (bands at 109 k-points) on 16 vCPUs (AMD EPYC).", "Together these used 4.0 vCPU-hours."]}}